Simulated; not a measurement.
{"material": "amorphous SiO₂/largely crystalline HfO₂ with an oxide layer of 75% Ac and 25% Lu", "family": "dipole layers between amorphous silica and largely crystalline hafnia", "design": {"dopant": "Ac", "codopant": "Lu", "share": 25}, "added_cations_1e14_per_cm2": {"Ac": 5.44, "Lu": 1.81}, "method": "Learned potentials made this structure. NEP89 quenched the two films, and PET-MAD relaxed them, and then, with every mass set to 25 u, melted the middle of the stack at 5000 K, held it at 3200 K for 4.5 ps, cooled it to 1400 K in 9 ps and then to 100 K, and relaxed it. r²SCAN at 500 eV (PAW, Γ point, dipole correction) then relaxed it for up to 12 steps, towards 0.12 eV/Å. Atoms tagged 0 stayed where the potentials put them, and those tagged 2 moved as one body. The undoped stacks' and crystalline oxides' values were calculated beforehand in the DFT code, with the same PAW files. A threshold shift is the vacuum step of a blank, which is the same stack with a layer of HfO₂, less this stack's.", "check_against_measurements": "This method missed its check: for six elements, differences between mean shifts were 0.32 V off, where 0.25 was allowed and predicting no change gives 0.44. That supports a large change's direction, and not its size. The other quantities are unchecked. No measured shift was compared for Ac. No measured shift was compared for Lu.", "limits": "There is no silicon channel, gate metal or fixed charge, and the layer was put at the interface by hand. The potentials have no explicit long-range electrostatics. PET-MAD's energies favour large dipoles more than r²SCAN's do, so it probably exaggerates differences between layers. The slab's free faces can set its gap. The melt's height is fixed by an assumed volume for each oxide, which the added thickness mostly repeats.", "note": "This is one small glass. Its step scatters from glass to glass by 0.6 to 1.2 V, depending on the layer, so only the mean of many is a prediction. A state's shares are as the DFT code divides it among the atoms, and another division would give other shares.", "zero_of_the_shifts": "The blank only adds HfO₂ to HfO₂, which should shift nothing, yet its vacuum step lies 0.26 ± 0.05 V from that of the stack with no layer, for an unknown cause. So the zero of these shifts is unsure by about that much, and those from the blank were mostly more negative than the measured ones.", "threshold_shift_of_all_cells_V": {"mean": -0.499, "standard_error": 0.071, "cells": 128, "mean_from_the_stack_with_no_layer": -0.234}, "r2SCAN": {"vacuum_step_hafnia_less_silica_eV": -1.654, "slab_gap_eV": 3.853, "highest_filled_state_shares": {"O": 0.95, "Si": 0.03, "Hf": 0.0, "Lu": 0.0, "Ac": 0.02}, "lowest_empty_state_shares": {"O": 0.41, "Si": 0.0, "Hf": 0.59, "Lu": 0.0, "Ac": 0.0}, "threshold_shift_V": 0.032, "largest_force_left_eV_per_angstrom": 0.089, "dopants": {"Ac": {"effective_coordination_number": 5.58, "oxygen_bond_angstrom": 2.539, "share_of_its_oxygens_on_Si": 0.56, "share_of_its_oxygens_on_Hf": 0.44}, "Lu": {"effective_coordination_number": 4.96, "oxygen_bond_angstrom": 2.205, "share_of_its_oxygens_on_Si": 0.67, "share_of_its_oxygens_on_Hf": 0.33}}, "Si_O_Si_bridges": 41, "oxygens_on_one_Si": 14, "O_O_bonds": 0}, "structure_from_the_learned_potentials": {"cell_angstrom": [10.5, 10.5, 30.0], "elements": "O Si O Si O O O Si Si Si Si O O O O O O O Si O O O O O O O O Si Si O O O Si Si Si Si O O O O O Si O Si Si O O Si O O O Si Si Si O O Si O O O O O O O O O O Si Si O O Si O O O O Hf O Hf O Hf O O O O O O O Hf O O O O Hf O Hf Hf Hf Hf Hf O O O O O O O O Hf Hf O O O O O O O O Hf Hf O O Hf O Hf O O Hf O Hf O Hf O O Hf O Hf O Hf Hf O Hf O O O Lu O Ac Ac O O O O Ac Lu O Ac O Ac Ac O O O O", "tags": "11100011011101111000110011011101001011001111000111100000000100000100000112211211111112122112122122112222121111211122211212222222211211212212112211111111111111111111", "positions_angstrom": [[8.69, 3.88, 12.278], [5.306, 1.045, 13.79], [6.053, 2.482, 9.709], [8.991, 2.382, 6.6], [5.299, 9.043, 7.499], [9.316, 6.219, 5.514], [5.066, 9.959, 13.804], [9.201, 9.932, 13.199], [4.609, 7.704, 8.082], [1.787, 4.343, 11.79], [5.054, 2.409, 10.964], [1.611, 8.29, 12.149], [9.418, 9.768, 7.861], [1.893, 10.436, 10.586], [6.965, 5.519, 10.0], [1.527, 2.97, 12.524], [4.326, 5.304, 9.633], [3.86, 3.095, 8.387], [1.38, 1.75, 6.959], [6.755, 5.609, 5.506], [1.308, 0.395, 16.434], [4.831, 7.914, 9.686], [10.026, 8.776, 5.513], [5.055, 3.831, 6.247], [5.254, 3.904, 11.554], [8.326, 1.464, 10.482], [8.08, 2.36, 7.954], [5.535, 5.277, 10.676], [9.37, 5.201, 11.716], [8.635, 6.592, 12.218], [10.437, 7.407, 7.711], [9.214, 0.751, 14.168], [5.292, 5.45, 6.18], [2.692, 6.386, 6.531], [2.711, 0.957, 9.663], [8.342, 5.941, 9.139], [5.285, 6.313, 11.941], [9.505, 5.38, 10.089], [0.071, 2.704, 6.872], [8.96, 0.892, 5.895], [2.076, 4.281, 10.176], [0.877, 9.347, 11.219], [0.474, 5.323, 12.148], [8.448, 7.132, 13.761], [9.948, 10.167, 6.363], [8.339, 5.241, 7.699], [8.464, 3.611, 5.681], [7.393, 1.646, 9.224], [7.831, 9.959, 12.378], [10.498, 10.281, 12.264], [6.696, 1.642, 14.393], [4.161, 2.634, 6.865], [5.199, 0.071, 8.014], [8.218, 5.172, 6.08], [0.951, 0.298, 6.36], [2.693, 2.35, 6.193], [10.4, 7.28, 6.08], [2.547, 5.174, 7.624], [3.906, 0.121, 8.992], [10.4, 8.698, 10.081], [8.208, 7.57, 8.98], [5.4, 6.366, 7.547], [3.919, 6.022, 5.496], [6.625, 0.3, 8.721], [1.715, 1.569, 8.522], [3.521, 1.951, 10.713], [4.995, 1.237, 6.888], [9.597, 8.398, 8.711], [3.162, 4.442, 8.952], [3.12, 7.67, 7.425], [1.366, 6.71, 5.679], [4.331, 5.858, 13.243], [0.025, 0.724, 18.626], [1.866, 9.734, 24.499], [1.867, 6.237, 24.504], [9.273, 6.073, 14.638], [9.768, 4.503, 20.279], [1.864, 2.734, 24.5], [6.719, 9.988, 19.047], [0.257, 6.178, 20.861], [3.793, 1.231, 20.242], [3.135, 6.402, 19.68], [7.808, 1.296, 19.531], [5.518, 6.27, 20.826], [7.062, 10.053, 17.087], [4.271, 4.487, 22.49], [0.307, 9.738, 20.902], [9.52, 4.492, 22.489], [3.016, 7.985, 24.075], [3.088, 9.671, 19.901], [2.549, 1.324, 18.583], [9.524, 7.984, 22.49], [5.282, 1.066, 18.892], [3.013, 0.985, 24.072], [6.792, 0.987, 22.686], [0.908, 2.369, 17.58], [0.43, 9.735, 22.97], [5.681, 6.236, 22.974], [4.303, 8.118, 20.376], [9.936, 7.976, 20.217], [9.517, 0.991, 22.487], [1.546, 4.487, 22.685], [9.557, 9.739, 24.438], [9.555, 2.739, 24.44], [7.877, 4.259, 19.538], [9.559, 6.236, 24.446], [6.955, 7.574, 14.068], [0.764, 8.171, 18.709], [2.271, 6.806, 17.755], [6.73, 6.139, 19.025], [6.796, 4.488, 22.684], [5.553, 9.695, 20.842], [10.354, 2.662, 20.816], [5.74, 8.04, 18.831], [4.267, 0.986, 22.49], [7.118, 6.236, 24.503], [4.308, 9.737, 24.448], [6.771, 2.787, 17.079], [6.527, 2.772, 19.07], [8.262, 0.987, 24.072], [5.392, 2.807, 20.834], [4.308, 6.234, 24.443], [8.267, 7.986, 24.074], [1.551, 7.986, 22.684], [3.013, 4.484, 24.074], [7.114, 2.738, 24.501], [6.798, 7.985, 22.686], [5.677, 2.738, 22.974], [7.117, 9.735, 24.5], [9.579, 0.769, 20.356], [8.688, 6.598, 19.277], [5.679, 9.735, 22.975], [2.961, 8.586, 17.196], [8.445, 9.374, 19.908], [0.428, 2.737, 22.971], [2.884, 3.057, 20.361], [8.265, 4.487, 24.073], [1.542, 0.986, 22.683], [1.751, 9.977, 18.174], [0.43, 6.237, 22.974], [5.275, 4.494, 18.8], [4.031, 4.605, 20.422], [4.273, 7.992, 22.493], [4.304, 2.736, 24.442], [5.06, 4.916, 14.279], [7.987, 1.267, 16.101], [3.862, 7.238, 13.956], [5.757, 8.8, 11.697], [4.522, 3.754, 16.196], [0.268, 4.138, 18.556], [4.046, 1.867, 14.344], [6.896, 6.135, 17.075], [3.801, 6.021, 16.782], [1.301, 6.954, 14.041], [8.004, 1.912, 12.477], [9.481, 8.474, 13.901], [9.236, 5.102, 16.775], [2.095, 3.076, 16.144], [5.349, 7.885, 15.928], [1.649, 1.454, 14.306], [2.904, 5.257, 12.628], [9.705, 2.609, 16.47], [0.888, 6.28, 16.448], [5.666, 1.392, 12.117]]}, "structure_after_r2SCAN": {"cell_angstrom": [10.5, 10.5, 30.0], "elements": "O Si O Si O O O Si Si Si Si O O O O O O O Si O O O O O O O O Si Si O O O Si Si Si Si O O O O O Si O Si Si O O Si O O O Si Si Si O O Si O O O O O O O O O O Si Si O O Si O O O O Hf O Hf O Hf O O O O O O O Hf O O O O Hf O Hf Hf Hf Hf Hf O O O O O O O O Hf Hf O O O O O O O O Hf Hf O O Hf O Hf O O Hf O Hf O Hf O O Hf O Hf O Hf Hf O Hf O O O Lu O Ac Ac O O O O Ac Lu O Ac O Ac Ac O O O O", "tags": "11100011011101111000110011011101001011001111000111100000000100000100000112211211111112122112122122112222121111211122211212222222211211212212112211111111111111111111", "positions_angstrom": [[8.727, 3.911, 12.263], [5.3, 1.031, 13.705], [6.04, 2.48, 9.655], [8.991, 2.382, 6.6], [5.299, 9.043, 7.499], [9.316, 6.219, 5.514], [5.088, 9.952, 13.819], [9.204, 9.939, 13.089], [4.609, 7.704, 8.082], [1.778, 4.348, 11.748], [5.067, 2.387, 10.929], [1.658, 8.288, 12.072], [9.418, 9.768, 7.861], [1.902, 10.449, 10.559], [6.981, 5.484, 9.972], [1.436, 2.963, 12.406], [4.348, 5.264, 9.628], [3.86, 3.095, 8.387], [1.38, 1.75, 6.959], [6.755, 5.609, 5.506], [1.38, 0.272, 16.255], [4.788, 7.889, 9.671], [10.026, 8.776, 5.513], [5.055, 3.831, 6.247], [5.324, 3.86, 11.544], [8.344, 1.517, 10.449], [8.08, 2.36, 7.954], [5.563, 5.233, 10.653], [9.402, 5.221, 11.666], [8.657, 6.629, 12.09], [10.437, 7.407, 7.711], [9.224, 0.757, 14.06], [5.292, 5.45, 6.18], [2.692, 6.386, 6.531], [2.718, 0.971, 9.651], [8.342, 5.941, 9.139], [5.294, 6.283, 11.879], [9.53, 5.356, 10.038], [0.071, 2.704, 6.872], [8.96, 0.892, 5.895], [2.06, 4.297, 10.14], [0.905, 9.344, 11.173], [0.498, 5.359, 12.101], [8.445, 7.16, 13.629], [9.948, 10.167, 6.363], [8.339, 5.241, 7.699], [8.464, 3.611, 5.681], [7.386, 1.649, 9.208], [7.845, 9.996, 12.27], [10.531, 10.286, 12.207], [6.678, 1.66, 14.317], [4.161, 2.634, 6.865], [5.199, 0.071, 8.014], [8.218, 5.172, 6.08], [0.951, 0.298, 6.36], [2.693, 2.35, 6.193], [10.4, 7.28, 6.08], [2.547, 5.174, 7.624], [3.906, 0.121, 8.992], [10.402, 8.698, 10.066], [8.208, 7.57, 8.98], [5.4, 6.366, 7.547], [3.919, 6.022, 5.496], [6.625, 0.3, 8.721], [1.715, 1.569, 8.522], [3.522, 1.973, 10.694], [4.995, 1.237, 6.888], [9.597, 8.398, 8.711], [3.162, 4.442, 8.952], [3.12, 7.67, 7.425], [1.366, 6.71, 5.679], [4.342, 5.862, 13.172], [0.064, 0.629, 18.419], [1.921, 9.658, 24.267], [1.922, 6.16, 24.271], [9.244, 6.088, 14.502], [9.827, 4.447, 20.048], [1.919, 2.657, 24.268], [6.781, 9.913, 18.853], [0.329, 6.109, 20.648], [3.871, 1.117, 20.008], [3.181, 6.315, 19.518], [7.862, 1.212, 19.324], [5.577, 6.182, 20.619], [7.145, 9.97, 16.917], [4.326, 4.41, 22.258], [0.369, 9.662, 20.683], [9.576, 4.416, 22.256], [3.072, 7.908, 23.843], [3.154, 9.571, 19.703], [2.598, 1.204, 18.408], [9.579, 7.908, 22.258], [5.34, 0.997, 18.643], [3.068, 0.908, 23.84], [6.847, 0.91, 22.454], [0.989, 2.294, 17.441], [0.486, 9.658, 22.738], [5.737, 6.16, 22.742], [4.352, 8.021, 20.141], [9.977, 7.894, 20.001], [9.572, 0.914, 22.255], [1.601, 4.41, 22.453], [9.612, 9.662, 24.206], [9.61, 2.662, 24.207], [7.939, 4.172, 19.34], [9.614, 6.16, 24.213], [6.947, 7.614, 13.887], [0.778, 8.088, 18.51], [2.247, 6.672, 17.595], [6.785, 6.045, 18.83], [6.851, 4.411, 22.452], [5.594, 9.635, 20.624], [10.408, 2.59, 20.594], [5.795, 7.956, 18.63], [4.322, 0.909, 22.257], [7.173, 6.159, 24.27], [4.363, 9.661, 24.215], [6.936, 2.774, 16.911], [6.598, 2.698, 18.871], [8.318, 0.91, 23.839], [5.456, 2.717, 20.628], [4.363, 6.157, 24.211], [8.322, 7.909, 23.842], [1.606, 7.909, 22.452], [3.068, 4.407, 23.842], [7.17, 2.662, 24.269], [6.853, 7.908, 22.453], [5.733, 2.661, 22.741], [7.172, 9.658, 24.268], [9.632, 0.686, 20.13], [8.732, 6.502, 19.123], [5.734, 9.658, 22.742], [2.97, 8.442, 17.026], [8.496, 9.302, 19.725], [0.483, 2.66, 22.738], [2.954, 2.964, 20.134], [8.32, 4.41, 23.841], [1.597, 0.909, 22.451], [1.789, 9.865, 17.974], [0.485, 6.161, 22.742], [5.331, 4.397, 18.594], [4.085, 4.515, 20.195], [4.328, 7.915, 22.26], [4.36, 2.659, 24.21], [5.152, 5.011, 14.225], [8.049, 1.187, 15.959], [3.858, 7.264, 13.818], [5.744, 8.759, 11.719], [4.587, 3.657, 16.015], [0.327, 4.08, 18.357], [4.03, 1.884, 14.165], [6.925, 6.03, 16.906], [3.756, 5.893, 16.633], [1.302, 6.96, 13.984], [7.998, 1.945, 12.434], [9.474, 8.496, 13.808], [9.194, 4.908, 16.53], [2.164, 2.995, 16.041], [5.346, 7.78, 15.81], [1.582, 1.421, 14.155], [2.936, 5.177, 12.608], [9.819, 2.467, 16.28], [0.857, 6.184, 16.304], [5.675, 1.324, 12.034]]}, "run_times": ["melt and quench of 2 cells with the learned potential PET-MAD, 64 runs (164 atoms): 3,224 to 7,169 s each on 4 vCPUs (AMD EPYC, Intel Xeon).", "r²SCAN relaxation, 128 runs (164 atoms): 343 to 2,541 s each on 16 vCPUs (AMD EPYC, Intel Xeon).", "HSE06 single point, 4 runs (164 atoms): 760 to 2,092 s each on 16 vCPUs (AMD EPYC, Intel Xeon)."]}